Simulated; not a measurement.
{"formula": "Mg3Pd4Zn4", "space_group": "I4/mmm", "property": "orbital make-up of the electronic states", "method": {"name": "r²SCAN, with Löwdin's projections of the states", "program": "our DFT code", "known_error": "In our tests on 61 crystals, our DFT code and VASP agreed within 0.05 eV on a centre and 1 point on a share nine times in ten, but another choice of orbitals often changes a share by 10 to 60% of itself, and typically moves a centre by 0.1 eV, or by 0.3 for an early metal's d and 0.7 for a metal's p."}, "notes": ["Our DFT code projects the states on free atoms' orbitals, made orthogonal by Löwdin's method, and our own script averages over energy, so counts and shares are approximate.", "A shell's centre is the mean energy of the middle 80% of its filled states, over all its element's atoms, and its marks are the means around their 10% and 90% points. Its count includes its share of the bonds, so a formally empty shell has one too.", "In our tests against measurement (in arXiv:1505.05245 and arXiv:2007.11150), r²SCAN put the d states of Zn and Cd 1.6 to 3.2 eV too high.", "Energies are from the Fermi level, and states are counted down to −12 eV, or −17 for Zn 3d. A shell may have gaps between its marks, so its centre is a mean and needn't be a level. Weight in a distant band can pull a mark far out, and the centre too.", "Densities of states are of both spins, and are converged to about 5%, except beside narrow peaks and in dips. Those at the Fermi level are averaged over about 0.1 eV, so beside a steep edge they take in its tail."], "caution": "Some of these results are doubtful; see the notes after them.", "structure": {"cell": {"a": 3.165, "c": 33.256}, "sites": [["Mg", "2a", 0, 0, 0], ["Mg", "4e", 0, 0, 0.3598], ["Pd", "4e", 0, 0, 0.1869], ["Pd", "4e", 0, 0, 0.4515], ["Zn", "4e", 0, 0, 0.0885], ["Zn", "4e", 0, 0, 0.2714]], "relaxed_in": "r²SCAN", "starting_structure": "a calculated one from the Alexandria database"}, "values": {"filled_shells": {"Pd 4d": {"electrons_per_atom": 9.6, "centre_eV": -3.23, "lower_mark_eV": -4.8, "upper_mark_eV": -2.1}, "Zn 3d": {"electrons_per_atom": 10.0, "centre_eV": -7.51, "lower_mark_eV": -7.9, "upper_mark_eV": -7.0}}, "states_at_the_fermi_level_per_eV_per_atom": 0.32, "mean_states_per_eV_per_atom_in_ranges_from_the_fermi_level": {"−1.5 to 0 eV": 0.32, "−0.3 to 0 eV": 0.34, "0 to 0.3 eV": 0.3, "0 to 1.5 eV": 0.27}, "shares_at_the_fermi_level_percent": {"Pd 4d": 20, "Zn 3d": 1, "the rest": 79}, "states_at_the_fermi_level_per_eV_per_atom_of_its_element": {"Pd 4d": 0.18, "Zn 3d": 0.006}}, "ground_state": {"method": "r²SCAN", "program": "our DFT code", "energy_above_hull_meV_per_atom": 50, "magnetic_order": "none"}, "notes_on_the_results": {"notes": ["Within 1.5 eV of the Fermi level the density of states, per eV and atom and averaged over about 0.1 eV, is highest (0.41) at −0.55 eV. Within 1.5 eV of the Fermi level it is lowest (0.24) at the upper end of that range.", "The rest of the states lies in shells that aren't named, such as most elements' outer s, or in no orbital, as between the atoms. At the Fermi level it is so large that the named shells are a poor description. Most metals' empty p shells aren't projected on, so their neighbours' counts and shares take in part of that weight.", "The remaining notes are on the crystal's structure and ground state.", "The crystal's relaxation began in space group Immm with 11 atoms in the primitive cell, and ended within 0.03 Å of the higher symmetry of space group I4/mmm."]}, "run_times": {"this_property": ["Our DFT code, r²SCAN single point with density of states (11 atoms, 11×11×11 k-mesh, 21×21×21 k-mesh for the density of states): 78 s on 16 vCPUs (AMD EPYC)."]}}